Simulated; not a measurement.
{"formula": "CaY5Ag6", "space_group": "Cmmm", "property": "orbital make-up of the electronic states", "method": {"name": "r²SCAN, with Löwdin's projections of the states", "program": "our DFT code", "known_error": "In our tests on 61 crystals, our DFT code and VASP agreed within 0.05 eV on a centre and 1 point on a share nine times in ten, but another choice of orbitals often changes a share by 10 to 60% of itself, and typically moves a centre by 0.1 eV, or by 0.3 for an early metal's d and 0.7 for a metal's p."}, "notes": ["Our DFT code projects the states on free atoms' orbitals, made orthogonal by Löwdin's method, and our own script averages over energy, so counts and shares are approximate.", "A shell's centre is the mean energy of the middle 80% of its filled states, over all its element's atoms, and its marks are the means around their 10% and 90% points. Its count includes its share of the bonds, so a formally empty shell has one too.", "Energies are from the Fermi level, and states are counted down to −12 eV, or −17 for Y 4d. A shell may have gaps between its marks, so its centre is a mean and needn't be a level. Weight in a distant band can pull a mark far out, and the centre too.", "Densities of states are of both spins, and are converged to about 5%, except beside narrow peaks and in dips. Those at the Fermi level are averaged over about 0.1 eV, so beside a steep edge they take in its tail.", "The rest of the states lies in shells that aren't named, such as most elements' outer s, or in no orbital, as between the atoms. Most metals' empty p shells aren't projected on, so their neighbours' counts and shares take in part of that weight.", "The empty d shell of Ca is projected on for the shares, and not for the counts.", "The d shells of Ca and Y are wide enough to take in part of the neighbours' states, so their weight in the filled states and at the Fermi level can be too high."], "structure": {"cell": {"a": 5.127, "b": 15.38, "c": 7.286}, "sites": [["Ca", "2a", 0, 0, 0], ["Y", "2d", 0, 0, 0.5], ["Y", "4i", 0, 0.3341, 0], ["Y", "4j", 0, 0.3338, 0.5], ["Ag", "4l", 0, 0.5, 0.2598], ["Ag", "8n", 0, 0.1702, 0.2531]], "relaxed_in": "r²SCAN", "starting_structure": "a calculated one from the Alexandria database"}, "values": {"filled_shells": {"Y 4d": {"electrons_per_atom": 2.2, "centre_eV": -1.84, "lower_mark_eV": -5.3, "upper_mark_eV": -0.2}, "Ag 4d": {"electrons_per_atom": 9.8, "centre_eV": -5.18, "lower_mark_eV": -5.5, "upper_mark_eV": -4.7}}, "states_at_the_fermi_level_per_eV_per_atom": 0.6, "mean_states_per_eV_per_atom_in_ranges_from_the_fermi_level": {"−1.5 to 0 eV": 0.55, "−0.3 to 0 eV": 0.63, "0 to 0.3 eV": 0.61, "0 to 1.5 eV": 0.77}, "shares_at_the_fermi_level_percent": {"Y 4d": 60, "Ca 3d": 6, "Ag 4d": 5, "the rest": 29}, "states_at_the_fermi_level_per_eV_per_atom_of_its_element": {"Ca 3d": 0.42, "Y 4d": 0.87, "Ag 4d": 0.056}}, "ground_state": {"method": "r²SCAN", "program": "our DFT code", "energy_above_hull_meV_per_atom": 5, "magnetic_order": "none"}, "notes_on_the_results": {"notes": ["Within 1.5 eV of the Fermi level the density of states, per eV and atom and averaged over about 0.1 eV, is highest (1.43) at +0.70 eV. It stays above half of that from +0.43 to +1.13 eV. Within 1.5 eV of the Fermi level it is lowest (0.18) at the lower end of that range."]}, "run_times": {"this_property": ["Our DFT code, r²SCAN single point with density of states, 2 runs (12 atoms, 245 k-points, 1,764-point k-mesh for the density of states): 48 to 58 s each on 16 vCPUs (AMD EPYC).", "Of these, the runs added for the analysis of the shells (methods run: r²SCAN) used 13 vCPU-minutes.", "Of these, the runs added for the analysis of the Fermi level (methods run: r²SCAN) used 15 vCPU-minutes.", "A calculation may also rest on runs that weren't added for it."]}}